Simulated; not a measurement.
{"formula": "SrBi2O6", "space_group": "P6_3/mcm", "property": "dielectric response", "method": {"name": "r²SCAN perturbation theory, at 0 K", "program": "dft", "known_error": "In our tests of r²SCAN on salts of Pb or Bi, without spin–orbit coupling, the static permittivity was typically 17% from the measured one and up to 68% (12 crystals), and no electronic permittivity under 10 was compared with a measurement."}, "notes": ["The indices and the reflectance, at normal incidence, hold well below the gap and above the vibrations, and the polarisability is by Clausius and Mossotti's relation. A single permittivity is a mean over directions, and the single index and the reflectance follow from the mean electronic permittivity. The principal indices are listed lowest first, and the birefringence is their spread.", "Tensors have x along a and y in the plane of a and b, and a Born tensor is that of the atom at its site's listed position, with a row for each direction of the field.", "The listed frequencies are harmonic, at Γ and transverse, with each degenerate set given once. Stability away from Γ wasn't calculated.", "The remaining notes are on the crystal's structure and ground state.", "The gap in r²SCAN is typically 20 to 30% too narrow, by our tests."], "caution": "The crystal's structure or ground state is in some doubt; see the notes after the results.", "values": {"static_permittivity": 10.5, "electronic_permittivity": 3.98, "ionic_permittivity": 6.5, "refractive_index": 1.99, "principal_refractive_indices": [1.792, 2.088, 2.088], "birefringence": 0.296, "reflectance_below_the_gap": 0.11, "electronic_polarisability_Å3_per_formula_unit": 17.3, "static_permittivity_tensor": [[11.8, 0, 0], [0, 11.8, 0], [0, 0, 7.74]], "electronic_permittivity_tensor": [[4.36, 0, 0], [0, 4.36, 0], [0, 0, 3.21]], "born_charges_e": [{"site": "Sr", "mean": 2.7, "tensor": [[2.4, 0, 0], [0, 2.4, 0], [0, 0, 3.3]]}, {"site": "Bi", "mean": 4.33, "tensor": [[5.27, 0, 0], [0, 5.27, 0], [0, 0, 2.44]]}, {"site": "O", "mean": -1.89, "tensor": [[-1.63, 0, 0.24], [0, -2.68, 0], [0.48, 0, -1.36]]}], "infrared_active_frequencies_cm-1": [120, 124, 210, 247, 451, 490, 495], "permittivity_that_each_adds": [0.76, 1.12, 0.02, 2.66, 1.55, 0.38, 0.02], "other_optical_frequencies_cm-1": [40, 79, 85, 92, 109, 153, 166, 171, 214, 219, 222, 235, 247, 264, 419, 431, 441, 480, 498, 505, 562, 565, 569, 569, 575, 577, 578], "highest_polar_longitudinal_frequency_cm-1": 586}, "structure": {"cell": {"a": 5.547, "c": 10.947}, "sites": [["Sr", "2a", 0, 0, 0.25], ["Bi", "4d", "1/3", "2/3", 0], ["O", "12k", 0.3694, 0, 0.1068]], "relaxed_in": "r²SCAN", "starting_structure": "a guess, made by putting other elements into another crystal's structure, and relaxing or resizing it with learned potentials"}, "ground_state": {"method": "r²SCAN", "program": "dft", "energy_above_hull_meV_per_atom": 31, "magnetic_order": "none"}, "notes_on_the_results": {"notes": ["Of the 6.50 that the ions add to the mean permittivity, 2.66 comes from the vibration at 247 cm⁻¹ (kinetic energy 90% O), 1.55 from that at 451 cm⁻¹ (93% O) and 1.12 from that at 124 cm⁻¹ (71% Sr and 24% O). The lowest vibration that adds 0.1 or more is at 120 cm⁻¹ (85% Sr and 13% Bi), and adds 0.76. The polar vibrations' mean frequency, weighted by what each adds and taken over inverse squares, is 191 cm⁻¹.", "The lowest optical vibration's kinetic energy is 81% Bi and 19% O, and the highest one's 88% O and 12% Bi.", "The structure's symmetry forbids piezoelectricity.", "The remaining notes are on the crystal's structure and ground state.", "Another structure of this formula, a measured one (COD 1544910) in space group P-31m, lies 10 meV per atom below the crystal."]}, "run_times": {"this_property": ["r²SCAN DFPT Γ-point phonons, permittivity and Born charges with their ground state (18 atoms, 75 k-points, further k-points of its own for the field's response): 33 s on 16 vCPUs (AMD EPYC)."]}}